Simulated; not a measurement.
{"material": "ZrO2 with Sc on 6.25% of the cation sites and compensating vacancies on 1.56% of the O sites, as a (111) film at +1% biaxial strain", "wanted": "its permittivity, stiffness and piezoelectric constants", "series": ["Fluorite oxides with 2 Sc on cation sites and 1 anion vacancy, in a cell of 32 formula units, as a (111) film at +1% strain: the host changes", "ZrO2 with 2 X on cation sites and 1 anion vacancy, in a cell of 32 formula units, as a (111) film at +1% strain: the element X changes", "ZrO2 with 2 Sc on cation sites and 1 anion vacancy, in a cell of 32 formula units, as a (111) film: the strain changes"], "method": "Plane-wave PAW DFT in our DFT code, at 0 K, in a neutral periodic cell of 32 formula units, Zr30Sc2O63, with a smooth cutoff centred at 570 eV (510 in HSE06). Structures were searched with the learned potential PET-MAD, and relaxed on the forces of r²SCAN+rVV10. The cations are in one fixed quasi-random arrangement. Vacancies and guest anions are on the lowest sites that a search of each stress-free phase found. The search for the tetragonal phase leans against forms in which Hf and Zr lose their eighth bond, so such a form can lie lower. The film is a bulk cell with no surfaces, whose plane is held at this strain from the same composition's stress-free polar phase (positive is tensile). It can stretch and shear out of that plane. The other phases are clamped to that plane, each in the lowest of the orientations that fit it best. One that wasn't found may last in an orientation that fits less well. Values in r²SCAN, PBEsol and LDA are each relaxed again in that functional, on its own lattice. Gaps are between the last filled and the first empty level on four k-points that include Γ, after a search for lower electronic states, and HSE06's are on the r²SCAN+rVV10 structures. Optical permittivities and Born charges are by perturbation theory, on k-points that our DFT code refines. The ions' harmonic response, the stiffness and the Berry phases are by finite differences on the k-point (¼, ¼, ¼).", "definitions": "Permittivities are relative and at fixed strain, stiffnesses are at fixed field, and piezoelectric constants are the proper ones. All are those of one domain, with no part from moving walls, hopping defects or a change of phase. Axes 1, 2 and 3 are x, y and z, which lie along or near each cell's a, b and c. In the polar phase a is the long axis, and c points along the polarisation as counted from the fluorite structure. The tetragonal phase has a cell like the fluorite's, and its fourfold axis is that of its largest shift, which is usually a. d33f is along the normal of the film, with the plane across it clamped. A mean is a third of the trace. Stiffnesses are the slopes of the stress in the strained state, and C13 is that of σ3. The effective polar frequency is that at which one vibration with all the Born charges' strength would give the ions' part of the permittivity. The shifts are means along axis 3, for a field or a strain along it, and linearity is tested only there. Coordinations are Hoppe's effective ones.", "known_errors": ["Mean errors of r²SCAN+rVV10 against measurements at room temperature, with marks that were set beforehand: monoclinic and polar fluorites' static permittivity, 17% on 4 values (mark 25%); bulk yttria-stabilised zirconia's static permittivity, 21% on 4 values (mark 20%) and 44% on 1 change with doping, which misses; doped tetragonal and cubic films' static permittivity, 41% on 6 values (mark 25%), which misses; yttria-stabilised zirconia's optical permittivity, 9% on 1 value (mark 10%).", "For HfO2 and its alloys alone, the sizes were off by these amounts: static permittivity −31 to +145% (8 values).", "For ZrO2 and its alloys alone, the sizes were off by these amounts: static permittivity −11 to +27% (6 values); optical permittivity +9% (1 value).", "Laboratories differ by up to about half on these permittivities. Stiffnesses, piezoelectric constants, strained films and uncompensated vacancies weren't checked against measurements.", "Against denser k-meshes, in one or two doped cells, the semilocal permittivities, stiffnesses and e33 moved by 0.2% at most, and the shears' e by under 2%, but the one k-point splits tetragonal HfO2's two equal principal values by up to 6%.", "In 16 polar cells VASP, along our DFT code's patterns of shifts, differed on average by 2.9% in the ions' part of ε33, 3.7% in e33 and 0.6% in C33.", "In 3 doped hafnias, the standard deviation between two or three quasi-random arrangements was 0 to 2% in the monoclinic phase's mean static permittivity, 1 to 5% in the polar one's, 18 to 39% in the tetragonal one's and 7 to 43% in e33.", "In 5 doped zirconias, the standard deviation between two or three quasi-random arrangements was 0 to 1% in the monoclinic phase's mean static permittivity, 1 to 10% in the polar one's, 2 to 7% in the tetragonal one's and 3 to 32% in e33."], "phases": {"polar orthorhombic (Pca2₁)": {"mean_static_permittivity": {"r²SCAN+rVV10": 26.2, "r²SCAN": 27.1, "PBEsol": 27.6, "LDA": 25.8}, "static_permittivity_normal_to_the_film": {"r²SCAN+rVV10": 25.3, "r²SCAN": 26.1, "PBEsol": 26.7, "LDA": 25.2}, "static_permittivity_11_22_33": {"r²SCAN+rVV10": [21.7, 27.5, 29.5], "r²SCAN": [22.1, 28.7, 30.6], "PBEsol": [23.0, 29.5, 30.4], "LDA": [21.6, 27.3, 28.5]}, "mean_optical_permittivity": {"r²SCAN+rVV10": 5.0, "r²SCAN": 4.97, "PBEsol": 5.45, "LDA": 5.43}, "e33_C_per_m2": {"r²SCAN+rVV10": -1.26, "r²SCAN": -1.15, "PBEsol": -1.19, "LDA": -1.34}, "e31_C_per_m2": {"r²SCAN+rVV10": -1.69, "r²SCAN": -2.06, "PBEsol": -1.59, "LDA": -1.06}, "e32_C_per_m2": {"r²SCAN+rVV10": -1.78, "r²SCAN": -1.81, "PBEsol": -1.69, "LDA": -1.58}, "e15_C_per_m2": {"r²SCAN+rVV10": -0.25, "r²SCAN": -0.32, "PBEsol": -0.26, "LDA": -0.15}, "e24_C_per_m2": {"r²SCAN+rVV10": 0.74, "r²SCAN": 0.73, "PBEsol": 0.79, "LDA": 0.82}, "d33f_pm_per_V": {"r²SCAN+rVV10": -0.56, "r²SCAN": -0.6, "PBEsol": -0.35, "LDA": -0.01}, "C11_C22_C33_GPa": {"r²SCAN+rVV10": [334, 373, 377], "r²SCAN": [309, 371, 376], "PBEsol": [325, 361, 364], "LDA": [364, 381, 380]}, "C23_C13_C12_GPa": {"r²SCAN+rVV10": [122, 98, 129], "r²SCAN": [120, 88, 117], "PBEsol": [121, 99, 128], "LDA": [130, 117, 149]}, "C44_C55_C66_GPa": {"r²SCAN+rVV10": [78, 73, 107], "r²SCAN": [76, 66, 102], "PBEsol": [72, 68, 102], "LDA": [76, 77, 111]}, "gap_eV": {"r²SCAN+rVV10": 3.82, "r²SCAN": 3.89, "PBEsol": 3.44, "LDA": 3.4, "HSE06": 4.95}, "lattice_constants_A": {"r²SCAN+rVV10": [5.281, 5.075, 5.116], "r²SCAN": [5.296, 5.086, 5.129], "PBEsol": [5.266, 5.064, 5.103], "LDA": [5.22, 5.029, 5.064]}, "what_explains_them_in_r²SCAN+rVV10": {"angles_deg": [90.7, 90.7, 90.8], "volume_per_cation_site_A3": 34.27, "density_g_per_cm3": 5.807, "by_element": {"Sc": {"coordination": 6.1, "bond_A": 2.142, "bader_charge_e": 2.12, "mean_born_charge_e": 3.95, "shift_against_O_pm_per_MV_per_cm": 1.28, "shift_against_O_pm_per_percent_of_strain": -1.39}, "Zr": {"coordination": 6.6, "bond_A": 2.147, "bader_charge_e": 2.69, "mean_born_charge_e": 5.35, "shift_against_O_pm_per_MV_per_cm": 1.02, "shift_against_O_pm_per_percent_of_strain": -0.97}, "O": {"coordination": 3.4, "bond_A": 2.147, "bader_charge_e": -1.35, "mean_born_charge_e": -2.67}}, "mean_stress_in_the_plane_GPa": 3.2, "anions'_mean_polar_shift_A": 0.26, "vacancies'_and_guest_anions'_sites": [{"what": "anion vacancy", "bonded_sites": ["Sc", "Zr", "Zr"], "nearest_dopant_A": 2.0}], "effective_polar_frequency_per_cm": 293, "ions'_part_of_the_permittivity_33": {"linear": 24.6, "between fields of ±1 MV/cm": 24.6}, "with_the_ions_clamped": {"e33_C_per_m2": 0.61, "C33_GPa": 413}, "ions'_part_of_e33_C_per_m2": {"linear": -1.87, "between strains of ±0.5%": -1.87}}}, "tetragonal (P4₂/nmc)": {"orientation": "It has its fourfold axis at about 55° to the film's normal.", "mean_static_permittivity": {"r²SCAN+rVV10": 48.4, "r²SCAN": 50.3, "PBEsol": 51.4, "LDA": 41.5}, "static_permittivity_normal_to_the_film": {"r²SCAN+rVV10": 35.0, "r²SCAN": 36.9, "PBEsol": 37.0, "LDA": 32.4}, "static_permittivity's_principal_values": {"r²SCAN+rVV10": [19.2, 46.0, 80.1], "r²SCAN": [19.3, 48.2, 83.3], "PBEsol": [20.6, 48.5, 85.1], "LDA": [20.8, 42.4, 61.4]}, "mean_optical_permittivity": {"r²SCAN+rVV10": 5.04, "r²SCAN": 5.0, "PBEsol": 5.5, "LDA": 5.51}, "gap_eV": {"r²SCAN+rVV10": 4.44, "r²SCAN": 4.45, "PBEsol": 3.97, "LDA": 3.93, "HSE06": 5.57}, "lattice_constants_A": {"r²SCAN+rVV10": [5.206, 5.097, 5.101], "r²SCAN": [5.226, 5.108, 5.112], "PBEsol": [5.186, 5.086, 5.09], "LDA": [5.13, 5.049, 5.053]}, "share_of_Hf_and_Zr_with_eight_bonds_of_those_that_vacancies_allow": {"r²SCAN+rVV10": 0.99, "r²SCAN": 0.95, "PBEsol": 0.99, "LDA": 1.0}, "what_explains_them_in_r²SCAN+rVV10": {"angles_deg": [90.6, 91.7, 91.4], "volume_per_cation_site_A3": 33.82, "density_g_per_cm3": 5.884, "by_element": {"Sc": {"coordination": 5.7, "bond_A": 2.124, "bader_charge_e": 2.12, "mean_born_charge_e": 3.97, "shift_against_O_pm_per_MV_per_cm": 2.3}, "Zr": {"coordination": 6.6, "bond_A": 2.154, "bader_charge_e": 2.69, "mean_born_charge_e": 5.39, "shift_against_O_pm_per_MV_per_cm": 2.37}, "O": {"coordination": 3.3, "bond_A": 2.153, "bader_charge_e": -1.35, "mean_born_charge_e": -2.69}}, "mean_stress_in_the_plane_GPa": 2.7, "anions'_mean_tetragonal_shift_along_a_b_c_A": [0.26, 0.0, 0.0], "vacancies'_and_guest_anions'_sites": [{"what": "anion vacancy", "bonded_sites": ["Sc", "Zr", "Zr", "Zr"], "nearest_dopant_A": 2.1}], "effective_polar_frequency_per_cm": 206, "ions'_part_of_the_permittivity_33": {"linear": 57.7, "between fields of ±1 MV/cm": 57.7}}}, "monoclinic (P2₁/c)": {"orientation": "It has its long axis (when stress-free) at about 55° to the film's normal, its twofold axis at about 55° to the film's normal and the normal within its obtuse angle.", "mean_static_permittivity": {"r²SCAN+rVV10": 21.0, "r²SCAN": 21.3, "PBEsol": 21.8, "LDA": 20.6}, "static_permittivity_normal_to_the_film": {"r²SCAN+rVV10": 22.2, "r²SCAN": 22.6, "PBEsol": 22.9, "LDA": 21.5}, "static_permittivity's_principal_values": {"r²SCAN+rVV10": [19.2, 21.4, 22.5], "r²SCAN": [18.9, 22.1, 22.9], "PBEsol": [19.3, 22.5, 23.5], "LDA": [18.8, 20.9, 22.0]}, "mean_optical_permittivity": {"r²SCAN+rVV10": 5.01, "r²SCAN": 4.97, "PBEsol": 5.45, "LDA": 5.44}, "gap_eV": {"r²SCAN+rVV10": 3.88, "r²SCAN": 3.98, "PBEsol": 3.5, "LDA": 3.42, "HSE06": 5.02}, "lattice_constants_A": {"r²SCAN+rVV10": [5.103, 5.316, 4.959], "r²SCAN": [5.124, 5.327, 4.97], "PBEsol": [5.091, 5.308, 4.943], "LDA": [5.041, 5.272, 4.907]}, "what_explains_them_in_r²SCAN+rVV10": {"angles_deg": [89.7, 94.6, 90.0], "volume_per_cation_site_A3": 33.52, "density_g_per_cm3": 5.935, "by_element": {"Sc": {"coordination": 6.1, "bond_A": 2.123, "bader_charge_e": 2.11, "mean_born_charge_e": 3.92, "shift_against_O_pm_per_MV_per_cm": 0.54}, "Zr": {"coordination": 6.6, "bond_A": 2.133, "bader_charge_e": 2.67, "mean_born_charge_e": 5.29, "shift_against_O_pm_per_MV_per_cm": 0.59}, "O": {"coordination": 3.4, "bond_A": 2.129, "bader_charge_e": -1.34, "mean_born_charge_e": -2.65}}, "mean_stress_in_the_plane_GPa": -4.4, "vacancies'_and_guest_anions'_sites": [{"what": "anion vacancy", "bonded_sites": ["Sc", "Zr", "Zr"], "nearest_dopant_A": 2.0}], "effective_polar_frequency_per_cm": 341, "ions'_part_of_the_permittivity_33": {"linear": 16.6, "between fields of ±1 MV/cm": 16.6}}}}, "changes": {"from": "ZrO2 with Sc on 6.25% of the cation sites and compensating vacancies on 1.56% of the O sites, as a (111) film at 0% biaxial strain", "the polar phase's static permittivity normal to the film": {"r²SCAN+rVV10": 0.8, "r²SCAN": 0.9, "PBEsol": 0.9, "LDA": 0.9, "methods_agree_on_the_sign": "yes"}, "the polar phase's e33, in C/m²": {"r²SCAN+rVV10": 0.09, "r²SCAN": 0.03, "PBEsol": 0.09, "LDA": 0.15, "methods_agree_on_the_sign": "yes"}, "the polar phase's d33 with its plane clamped, in pm/V": {"r²SCAN+rVV10": 0.94, "r²SCAN": 0.97, "PBEsol": 1.0, "LDA": 1.07, "methods_agree_on_the_sign": "yes"}, "the tetragonal phase's static permittivity normal to the film, with its fourfold axis at about 55° to the film's normal": {"r²SCAN+rVV10": -8.6, "r²SCAN": -12.5, "PBEsol": -9.0, "LDA": -4.7, "methods_agree_on_the_sign": "yes"}}, "r²SCAN+rVV10_structure_of_the_polar_phase": {"cell_A": [[10.561, -0.072, -0.057], [-0.065, 10.149, -0.057], [-0.065, -0.072, 10.232]], "fractional_positions": {"Sc": "0.9838 0.9943 0.9969; 0.7778 0.4715 0.7384", "Zr": "0.9837 0.9902 0.5033; 0.0128 0.7572 0.7539; 0.0158 0.7597 0.2491; 0.9816 0.4918 0.9979; 0.9851 0.4917 0.4983; 0.0163 0.2557 0.7517; 0.0153 0.2567 0.2457; 0.7661 0.9898 0.7503; 0.7688 0.9960 0.2534; 0.7431 0.7677 0.0167; 0.7358 0.7563 0.5013; 0.7659 0.4932 0.2522; 0.7371 0.2574 0.0014; 0.7353 0.2561 0.4985; 0.4851 0.9913 0.9963; 0.4841 0.9949 0.4968; 0.4960 0.7635 0.7384; 0.5132 0.7585 0.2487; 0.4879 0.4906 0.0026; 0.4876 0.4893 0.5034; 0.5175 0.2600 0.7509; 0.5146 0.2589 0.2486; 0.2598 0.9956 0.7505; 0.2648 0.9930 0.2480; 0.2330 0.7592 0.0012; 0.2315 0.7584 0.4995; 0.2672 0.4913 0.7523; 0.2661 0.4929 0.2511; 0.2335 0.2587 0.0031; 0.2341 0.2584 0.4995", "O": "0.8588 0.8543 0.8762; 0.8829 0.8541 0.6270; 0.8644 0.8577 0.3769; 0.8845 0.8597 0.1295; 0.9137 0.5977 0.8273; 0.8199 0.5897 0.5682; 0.9337 0.5931 0.3223; 0.8172 0.5945 0.0748; 0.8702 0.3483 0.8735; 0.8879 0.3532 0.6224; 0.8630 0.3575 0.3731; 0.8855 0.3617 0.1242; 0.9331 0.0879 0.8158; 0.8148 0.0880 0.5712; 0.9334 0.0944 0.3278; 0.8192 0.0962 0.0777; 0.6140 0.8604 0.8737; 0.6298 0.8929 0.6248; 0.6131 0.8919 0.3750; 0.6358 0.8991 0.1256; 0.5777 0.6515 0.5895; 0.6815 0.6593 0.3233; 0.5746 0.6583 0.0720; 0.6198 0.3976 0.8740; 0.6363 0.3875 0.6230; 0.6142 0.3940 0.3748; 0.6358 0.3924 0.1255; 0.6793 0.1510 0.8269; 0.5673 0.1585 0.5724; 0.6805 0.1590 0.3218; 0.5666 0.1594 0.0702; 0.3580 0.8589 0.8705; 0.3788 0.8631 0.6194; 0.3621 0.8575 0.3711; 0.3883 0.8586 0.1208; 0.4427 0.5951 0.8274; 0.3255 0.6006 0.5817; 0.4338 0.5950 0.3294; 0.3215 0.5947 0.0759; 0.3673 0.3578 0.8755; 0.3867 0.3595 0.6261; 0.3646 0.3593 0.3762; 0.3848 0.3582 0.1263; 0.4352 0.0882 0.8187; 0.3161 0.0940 0.5709; 0.4332 0.0934 0.3217; 0.3204 0.0909 0.0689; 0.1124 0.8919 0.8753; 0.1319 0.8931 0.6252; 0.1136 0.8940 0.3762; 0.1381 0.8895 0.1272; 0.1792 0.6548 0.8237; 0.0694 0.6574 0.5750; 0.1815 0.6571 0.3244; 0.0675 0.6581 0.0717; 0.1161 0.3958 0.8752; 0.1378 0.3949 0.6248; 0.1141 0.3923 0.3738; 0.1356 0.3959 0.1246; 0.1841 0.1618 0.8222; 0.0684 0.1585 0.5724; 0.1836 0.1595 0.3196; 0.0707 0.1598 0.0718"}}, "run_times": ["one phase's search with PET-MAD, and its r²SCAN+rVV10 relaxations in our DFT code, 6 runs (95 atoms): 505 to 1,779 s each on 4 vCPUs (AMD EPYC).", "one phase's r²SCAN+rVV10 relaxations in our DFT code as a clamped film, with starts and steps from PET-MAD, 3 runs (95 atoms): 272 to 616 s each on 8 vCPUs (AMD EPYC, Intel Xeon).", "r²SCAN+rVV10 relaxations and responses to fields and strains, for 3 phases, in our DFT code (95 atoms): 5,341 s on 16 vCPUs (Intel Xeon).", "the phases relaxed again in r²SCAN, in our DFT code, with steps from PET-MAD (95 atoms): 219 s on 8 vCPUs (Intel Xeon).", "r²SCAN relaxations and responses to fields and strains, for 3 phases, in our DFT code (95 atoms): 1,737 s on 16 vCPUs (Intel Xeon).", "the phases relaxed again in PBEsol, in our DFT code, with steps from PET-MAD (95 atoms): 421 s on 8 vCPUs (Intel Xeon).", "PBEsol relaxations and responses to fields and strains, for 3 phases, in our DFT code (95 atoms): 1,149 s on 16 vCPUs (Intel Xeon).", "the phases relaxed again in LDA, in our DFT code, with steps from PET-MAD (95 atoms): 169 s on 8 vCPUs (Intel Xeon).", "LDA relaxations and responses to fields and strains, for 3 phases, in our DFT code (95 atoms): 1,113 s on 16 vCPUs (Intel Xeon).", "HSE06 single points in our DFT code, with a search for lower electronic states (95 atoms): 1,187 s on 16 vCPUs (Intel Xeon)."]}